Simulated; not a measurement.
{"formula": "Cs2VS3", "space_group": "Cmcm", "property": "band gap", "method": {"name": "HSE06, without phonons or spin–orbit coupling", "program": "dft", "known_error": "In our tests on 44 magnetic insulators of 3d metals, HSE06 missed the measured gap, mostly an edge of absorption, by 0.7 eV on average, and was usually too wide."}, "notes": ["The least direct gap is taken within one spin.", "HSE06 can open a false gap in a magnetic chalcogenide, pnictide or intermetallic compound of V, Cr, Fe, Co or Ni that is really a metal, or make a real gap far too wide: in one of our tests three times the measured one.", "Coordinates of k are in the reciprocal axes of the conventional cell.", "The remaining notes are on the crystal's structure and ground state.", "r²SCAN+rVV10 can choose the wrong magnetic order, or give one to a crystal that really has none."], "caution": "The crystal's structure or ground state is in some doubt; see the notes after the results.", "structure": {"cell": {"a": 12.257, "b": 9.028, "c": 6.478}, "sites": [["Cs", "8g", 0.1576, 0.164, 0.25], ["V", "4c", 0, 0.5841, 0.25], ["S", "4c", 0, 0.8246, 0.25], ["S", "8e", 0.3758, 0, 0]], "relaxed_in": "r²SCAN+rVV10", "starting_structure": "a calculated one from the Alexandria database"}, "values": {"band_gap_eV": 1.95, "gap_type": "indirect", "valence_top_at": "Γ", "conduction_bottom_at": "zone-boundary point k = (1, 0, 0)", "least_direct_gap_eV": 2.02, "least_direct_gap_at": "zone-boundary point k = (1, 0, 0)"}, "ground_state": {"method": "r²SCAN+rVV10", "program": "dft", "energy_above_hull_meV_per_atom": 27, "band_gap_eV": 0.98, "magnetic_order": "ferromagnetic", "kind_of_order_is_decided_in_this_method": false}, "notes_on_the_results": {"notes": ["Both edges belong to the majority spin.", "The remaining notes are on the crystal's structure and ground state.", "The magnetic order is undecided, since the lowest states are too close to rank with confidence."]}, "run_times": {"this_property": ["HSE06 single point with band energies (12 atoms, 36 k-points, bands at 6 k-points, spin-polarised): 47 s on 16 vCPUs (Intel Xeon)."]}}